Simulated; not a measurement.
{"series": "on bare Si(100), with buckled dimers (p(2×2)): HfCl₄ loses one Cl after another, the first as it arrives from the gas", "what_changes": "the number of ligands already lost", "about": "These values are gathered from the members' own records, and the series may have further members that aren't given here. A pair of members is compared in the methods that have both. The methods disagree on it if two put it in opposite orders, each by more than any stated margin, and it's otherwise too close to tell if one is within that margin. Signs are counted likewise. A percentage is null where the mean size is within the margin. Agreement between methods doesn't show that they're right.", "quantities": [{"quantity": "the reaction energy, in eV", "methods_and_checks": [{"for": ["0"], "about": "Plane-wave PAW DFT on slabs in the DFT code, with no zero-point terms. A learned potential proposed the structures, r²SCAN+rVV10 converged them, and any other method is a single point on those. This sort of step missed our check against measurements. Against 2 measured activation energies of water's and methanol's sticking on Si(001), with zero-point terms added, r²SCAN+rVV10 was off by 0.45 eV on average (123% of their mean size), and too low in each. On the same structures the error was 0.27 eV (74%) in HSE06-D3(BJ), 0.33 eV (92%) in rev-vdW-DF2, 0.15 eV (40%) in RPBE. An apparent activation energy of sticking is only a rough measure of the saddle's energy from the gas. No precursor was checked. RPBE has no dispersion term, so can put a state that dispersion binds, as it does a large adsorbed molecule, far too high. The methods' agreement is therefore also counted without it."}, {"for": ["1"], "about": "Plane-wave PAW DFT on slabs in the DFT code, with no zero-point terms. A learned potential proposed the structures, r²SCAN+rVV10 converged them, and any other method is a single point on those. This sort of step hasn't been checked against measurements. Where 17 of our saddles' energies from the gas were set against experiments, mostly for small molecules on silicon and metals, r²SCAN+rVV10 was off by 0.38 eV on average (70% of their mean size), and too low in 16. On the same structures the error was 0.30 eV (55%) in rev-vdW-DF2, 0.28 eV (51%) in RPBE. RPBE has no dispersion term, so can put a state that dispersion binds, as it does a large adsorbed molecule, far too high. The methods' agreement is therefore also counted without it."}], "members": [{"member": "0", "note": "Its own record lists a doubt. In RPBE another of its products lies lower.", "r²SCAN+rVV10": -1.7, "HSE06-D3(BJ)": -1.95, "rev-vdW-DF2": -1.5, "RPBE": -0.49}, {"member": "1", "note": "Its own record lists a doubt.", "r²SCAN+rVV10": -0.36, "HSE06-D3(BJ)": -0.3, "rev-vdW-DF2": -0.29, "RPBE": -0.33}], "agreement": {"margin": 0.03, "all methods but RPBE": {"on_each_member's_sign": {"agree": 2, "disagree": 0}, "on_each_pair's_order": {"agree": 1, "disagree": 0}}, "all methods": {"on_each_member's_sign": {"agree": 2, "disagree": 0}, "on_each_pair's_order": {"agree": 1, "disagree": 0}}, "HSE06-D3(BJ) against r²SCAN+rVV10": {"on_each_member's_sign": {"agree": 2, "disagree": 0}, "on_each_pair's_order": {"agree": 1, "disagree": 0}, "mean_difference": -0.095, "mean_absolute_difference_as_percent_of_the_mean_size": 15.0, "mean_absolute_difference_in_changes_between_members_as_percent_of_their_mean_size": 23.1}, "rev-vdW-DF2 against r²SCAN+rVV10": {"on_each_member's_sign": {"agree": 2, "disagree": 0}, "on_each_pair's_order": {"agree": 1, "disagree": 0}, "mean_difference": 0.135, "mean_absolute_difference_as_percent_of_the_mean_size": 13.1, "mean_absolute_difference_in_changes_between_members_as_percent_of_their_mean_size": 9.7}, "RPBE against r²SCAN+rVV10": {"on_each_member's_sign": {"agree": 2, "disagree": 0}, "on_each_pair's_order": {"agree": 1, "disagree": 0}, "mean_difference": 0.62, "mean_absolute_difference_as_percent_of_the_mean_size": 60.2, "mean_absolute_difference_in_changes_between_members_as_percent_of_their_mean_size": 88.1}}}]}